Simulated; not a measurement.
{"formula": "BaHf(PO4)2", "space_group": "C2/m", "property": "point defect", "of": {"defect": "Cl on O's site", "site": ["O", "4i", 0.313, 0, 0.8991]}, "method": {"name": "HSE06 supercell at one k-point, with the atoms held where r²SCAN left them after a search in PBEsol, and corrected for its size", "program": "VASP 6.6.1, with our DFT code for the band gap and the permittivities, and pydefect 0.10.1 for the correction"}, "notes": ["Only the nearest neighbours are listed, so longer bonds may be left out.", "The remaining notes are on the crystal's structure and ground state.", "The gap in r²SCAN is typically 20 to 30% too narrow, by our tests."], "caution": "Some of these results are doubtful; see the notes after them.", "values": {"host_band_gap_eV": 6.82, "stable_charges": [1, -1], "transition_levels": [{"charges": "+1/-1", "above_valence_band_eV": 4.41, "below_conduction_band_eV": 2.42}]}, "structure": {"cell": {"a": 8.546, "b": 5.313, "c": 7.892, "beta": 93.46}, "sites": [["Ba", "2a", 0, 0, 0], ["Hf", "2c", 0, 0, 0.5], ["P", "4i", 0.3636, 0, 0.719], ["O", "4i", 0.2282, 0, 0.5828], ["O", "4i", 0.313, 0, 0.8991], ["O", "8j", 0.0349, 0.2637, 0.3111]], "relaxed_in": "r²SCAN", "starting_structure": "a calculated one from the Materials Project"}, "ground_state": {"method": "r²SCAN", "program": "our DFT code", "energy_above_hull_meV_per_atom": 0, "magnetic_order": "none"}, "notes_on_the_results": {"notes": ["Charges from +1 to −1 were calculated, in a supercell of 48 atoms whose images lie 9.5 Å apart. There, at one mean-value k-point, away from Γ, VASP relaxed 13 defect structures with PBEsol, and then, with r²SCAN, the best at each charge that the defect held. A relaxation stops, often at its first step in the second functional, once it is predicted to gain under 4 meV more in the first or 8 meV in the second, and that gain is counted. One that runs out of steps may have up to 50 meV left. The size correction (after Kumagai and Oba) uses a static permittivity of 8.1 to 17.8 by axis. Of three sites it is on the one that is lowest at a charge of +1, by 0.95 and 1.32 eV in PBEsol. Its other charges were started only there, and on another site its levels may differ.", "VASP then ran HSE06 on three of the defect's structures and on the perfect cell, with the atoms held. Those are the states that were stable in r²SCAN or might become so, and the hybrid hasn't tested any other charge. The valence-band top is the perfect cell's highest level, moved by r²SCAN's step from its k-point to the true top, and the gap of 6.8 eV is HSE06's by our DFT code. These values leave out spin–orbit coupling, which narrows the ground state's gap by 0.02 eV.", "As the Fermi level rises through the gap, the defect's charge goes from +1 to −1. (+1/−1) lies 4.41 eV above the valence-band top and 2.42 eV below the conduction-band bottom. It takes more than one electron at once (negative U), and there the charge 0 lies 0.51 eV higher.", "Counting from the valence-band top, the study from r²SCAN's energies, in the same gap, has (+1/−1) at 4.30 eV.", "At a charge of +1, it has 1 P at 2.08 Å, where O had 1 P at 1.51 Å, and lies 0.4 Å off the site. At a charge of −1, it has 3 Ba at 2.98 to 3.07 Å, 9 O at 3.01 to 3.50 Å and 4 P at 3.16 to 3.57 Å, where O had 1 P at 1.51 Å, 4 O at 2.51 to 3.31 Å and 3 Ba at 2.84 to 3.18 Å, and lies 1.4 Å off the site, and one O atom has moved 0.9 Å away from the defect's site.", "HSE06 often makes so wide a gap too narrow, by a few tenths of an eV or, in the widest, by over 2 eV, so levels may lie further from one edge or both than is given, and one just inside the true gap may be missed."], "on_the_method": {"known_error": "Twenty donors' levels were 0.13 eV from measured ones on average, but the eight deeper than 0.1 eV were 0.3 off and the worst 1.2."}}, "run_times": {"this_property": ["Our DFT code, r²SCAN single point (12 atoms, 48 k-points): 9 s on 4 vCPUs (AMD EPYC).", "Our DFT code, HSE06 single point with band energies (12 atoms, 30 k-points, bands at 3 k-points): 56 s on 16 vCPUs (AMD EPYC).", "Our DFT code, r²SCAN single point with band energies (12 atoms, 108 k-points, bands at 4 k-points): 10 s on 4 vCPUs (AMD EPYC).", "Our DFT code, r²SCAN DFPT Γ-point phonons, permittivity and Born charges with their ground state (12 atoms, 48 k-points, further k-points of its own for the field's response): 26 s on 16 vCPUs (AMD EPYC).", "pydefect, finite-size charge corrections, 14 runs: 2 to 3 s each on 4 vCPUs (AMD EPYC), summing to 29 s.", "Its runs, timed or not, include those on the perfect crystal, and the semilocal search for the defect's structures."]}}